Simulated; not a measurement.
{"formula": "RuNb3S6", "space_group": "P6_322", "property": "electric field gradients and quadrupole couplings", "method": {"name": "r²SCAN", "program": "dft", "known_error": "In our tests on 74 crystals, none a known magnet or with a U, 83 quadrupole couplings lay typically 10% from the measured ones, but small ones can be far off, and in four salts with nearly degenerate d orbitals Fe's Mössbauer splittings were mostly 1.6 to 3 times too large."}, "notes": ["The gradients are for atoms at rest. Vzz is the tensor's principal value of largest size. A coupling is the size of eQVzz/h, for the isotope's tabulated quadrupole moment Q (Stone, IAEA, INDC(NDS)-0833, 2021). A site's number counts its element's sites in the structure's order.", "The gradients are those of the magnetic state, whose order, uneven filling of the orbitals or slight distortion can give a site a gradient or an asymmetry that the structure's symmetry forbids. Where it makes a site's atoms differ, the largest is given. An NQR line leaves out the hyperfine field of that order, which would split it."], "caution": "Some of these results are doubtful; see the notes after them.", "structure": {"cell": {"a": 5.789, "c": 11.918}, "sites": [["Ru", "2c", "1/3", "2/3", 0.25], ["Nb", "2a", 0, 0, 0], ["Nb", "4f", "1/3", "2/3", 0.5029], ["S", "12i", 0.002, 0.3342, 0.3688]], "relaxed_in": "r²SCAN", "starting_structure": "a calculated one from the Open Quantum Materials Database"}, "values": {"sites": {"Ru": {"Vzz_1e21_V_per_m2": 3.69, "asymmetry": 0.0, "isotope": "101Ru", "quadrupole_coupling_size_MHz": 41.0, "highest_NQR_line_MHz": 12.3}, "Nb1": {"Vzz_1e21_V_per_m2": -2.04, "asymmetry": 0.0, "Vzz_axis": "along c", "isotope": "93Nb", "quadrupole_coupling_size_MHz": 15.8, "highest_NQR_line_MHz": 2.64}, "Nb2": {"Vzz_1e21_V_per_m2": -2.89, "asymmetry": 0.0, "Vzz_axis": "along c", "isotope": "93Nb", "quadrupole_coupling_size_MHz": 22.3, "highest_NQR_line_MHz": 3.72}, "S": {"Vzz_1e21_V_per_m2": 4.8, "asymmetry": 0.17, "isotope": "33S", "quadrupole_coupling_size_MHz": 8.06, "highest_NQR_line_MHz": 4.05}}}, "ground_state": {"method": "r²SCAN", "program": "dft", "energy_above_hull_meV_per_atom": 0, "magnetic_order": "antiferromagnetic"}, "notes_on_the_results": {"notes": ["By Löwdin's projections, Nb1's d orbitals hold 4.22 electrons, and dxy + dx²−y² − (dxz + dyz)/2 − dz² is +0.14, with z along the axis of Vzz; Nb2's d orbitals hold 4.17 electrons, and dxy + dx²−y² − (dxz + dyz)/2 − dz² is +0.08, with z along the axis of Vzz. These counts move charge from anions to cations, so they compare only between sites with like neighbours, and to about 0.03 electron. A positive imbalance makes Vzz more positive, but uneven p orbitals, which aren't counted, often outweigh it.", "At Ru and S, a coarser mesh of k-points may change the gradient by up to a quarter, or by 0.04 × 10²¹ V/m² where it is small.", "The remaining notes are on the crystal's structure and ground state.", "Only some starts reach its moments, and DFT often gives such a metal moments that the real one lacks, so this one's may not be real."]}, "run_times": {"this_property": ["r²SCAN single point with electric field gradients, 2 runs (20 atoms, spin-polarised): 85 s (405 k-points) and 2.1 min (726 k-points) on 16 vCPUs (AMD EPYC).", "r²SCAN single point (20 atoms, 405 k-points, spin-polarised): 1.9 min on 16 vCPUs (AMD EPYC).", "Together these used 86 vCPU-minutes."]}}